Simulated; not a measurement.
{"series": "H₂ molecules in amorphous Ga–Zn oxide (Ga:Zn = 1:1)", "what_changes": "the site", "about": "These values are gathered from the members' own records, and the series may have further members that aren't given here. A pair of members is compared in the methods that have both. The methods disagree on it if two put it in opposite orders, each by more than any stated margin, and it's otherwise too close to tell if one is within that margin. Signs are counted likewise. A percentage is null where the mean size is within the margin. Agreement between methods doesn't show that they're right.", "quantities": [{"quantity": "the formation energy at charge 0, where H₂ stays whole, in eV", "methods_and_checks": ["Plane-wave PAW DFT, in periodic amorphous cells of about 72 metal atoms that a learned potential quenched and r²SCAN relaxed. r²SCAN found the structures, and the hybrids are single points there. DD-PBE0 has 1/ε∞ of exact exchange, and HISS is a double range-separated hybrid. \"HSE06, relaxed\" is no single point, but has each structure converged again in HSE06. At each charge DFT relaxed starting structures about the site, and for a full shell that stayed there a learned potential proposed more. The lowest form at the site was taken, which needn't be the lowest in the cell. Where hops were searched, it then settled, step by step, into any lower minimum that it reaches with its electrons kept, either over less than 0.2 eV or, if that minimum is no hop away, by a way no higher than its lowest hop. Values are for the settled form unless they say otherwise. Only intact H₂ was searched, and a split pair may lie lower. Its turning is treated as a harmonic vibration, which is crude in a wide void. A formation energy has the Fermi level at the conduction edge, counts O from ½O₂ and H from ½H₂ at rest, and has Kumagai and Oba's correction for a charge's images. A level (q/q′) is the Fermi level at which those charges tie. Levels are counted from the same method's conduction edge in the perfect cell, with its atoms at rest, so a negative one is in the gap and a positive one in the band. A site that has no such form, as one that traps nothing, has no value. From each method's conduction edge, 29 levels lay on average 0.57 eV higher in r²SCAN than in the RPA with G₀W₀'s edge, and 0.40 higher in HSE06 (19 and 14% of G₀W₀'s gap). DD-PBE0's and HISS's differed from the RPA's by 2 and 5% of it (root mean squares), though their gaps are 17% wider. In a larger sample r²SCAN's offset from the RPA was about 60% greater in Ga₂O₃ than in In-rich films, and HSE06's 35% (from seven and eight levels), so both probably understate a fall in levels with Ga. Shallow forms may ionise in a larger cell, and are commonest in films with little Ga. We found no measured energy of H₂ in such a film, so that is unchecked. In crystalline ZnO, r²SCAN's harmonic H–H stretch was 1.4% under the one that measured lines imply."], "members": [{"member": "cell 1, site 121", "r²SCAN": 0.19, "HSE06": 0.3, "DD-PBE0": 0.27, "HISS": 0.21, "HSE06, relaxed": 0.3}, {"member": "cell 2, site 75", "r²SCAN": -0.03, "HSE06": 0.1, "DD-PBE0": 0.08, "HISS": 0.04, "HSE06, relaxed": 0.1}, {"member": "cell 3, site 139", "r²SCAN": 0.05, "HSE06": 0.15, "DD-PBE0": 0.13, "HISS": 0.09, "HSE06, relaxed": 0.15}, {"member": "cell 4, site 159", "r²SCAN": 0.1, "HSE06": 0.22, "DD-PBE0": 0.2, "HISS": 0.17, "HSE06, relaxed": 0.22}, {"member": "cell 5, site 101", "r²SCAN": 0.07, "HSE06": 0.17, "DD-PBE0": 0.15, "HISS": 0.11, "HSE06, relaxed": 0.17}, {"member": "cell 6, site 73", "r²SCAN": 0.27, "HSE06": 0.39, "DD-PBE0": 0.36, "HISS": 0.32, "HSE06, relaxed": 0.39}, {"member": "cell 7, site 116", "r²SCAN": 0.05, "HSE06": 0.17, "DD-PBE0": 0.15, "HISS": 0.11, "HSE06, relaxed": 0.17}, {"member": "cell 8, site 145", "r²SCAN": 0.27, "HSE06": 0.37, "DD-PBE0": 0.34, "HISS": 0.29, "HSE06, relaxed": 0.37}], "agreement": {"margin": 0.05, "all methods": {"on_each_member's_sign": {"agree": 5, "disagree": 0, "too_close_to_tell": 3}, "on_each_pair's_order": {"agree": 19, "disagree": 0, "too_close_to_tell": 9}}, "HSE06 against r²SCAN": {"on_each_member's_sign": {"agree": 5, "disagree": 0, "too_close_to_tell": 3}, "on_each_pair's_order": {"agree": 20, "disagree": 0, "too_close_to_tell": 8}, "mean_difference": 0.112, "mean_absolute_difference_as_percent_of_the_mean_size": 87.4, "mean_absolute_difference_in_changes_between_members_as_percent_of_their_mean_size": 10.4}, "DD-PBE0 against r²SCAN": {"on_each_member's_sign": {"agree": 5, "disagree": 0, "too_close_to_tell": 3}, "on_each_pair's_order": {"agree": 20, "disagree": 0, "too_close_to_tell": 8}, "mean_difference": 0.0887, "mean_absolute_difference_as_percent_of_the_mean_size": 68.9, "mean_absolute_difference_in_changes_between_members_as_percent_of_their_mean_size": 12.3}, "HISS against r²SCAN": {"on_each_member's_sign": {"agree": 5, "disagree": 0, "too_close_to_tell": 3}, "on_each_pair's_order": {"agree": 19, "disagree": 0, "too_close_to_tell": 9}, "mean_difference": 0.0462, "mean_absolute_difference_as_percent_of_the_mean_size": 35.9, "mean_absolute_difference_in_changes_between_members_as_percent_of_their_mean_size": 18.4}, "HSE06, relaxed against r²SCAN": {"on_each_member's_sign": {"agree": 5, "disagree": 0, "too_close_to_tell": 3}, "on_each_pair's_order": {"agree": 20, "disagree": 0, "too_close_to_tell": 8}, "mean_difference": 0.112, "mean_absolute_difference_as_percent_of_the_mean_size": 87.4, "mean_absolute_difference_in_changes_between_members_as_percent_of_their_mean_size": 10.4}}}, {"quantity": "the barrier of the lowest hop found at charge 0 (from H₂ to one H on metal and a hydroxyl), in eV", "methods_and_checks": ["Plane-wave PAW DFT, in periodic amorphous cells of about 72 metal atoms that a learned potential quenched and r²SCAN relaxed. r²SCAN found the structures, and the hybrids are single points there. DD-PBE0 has 1/ε∞ of exact exchange, and HISS is a double range-separated hybrid. \"HSE06, relaxed\" is no single point, but has each structure converged again in HSE06. At each charge DFT relaxed starting structures about the site, and for a full shell that stayed there a learned potential proposed more. The lowest form at the site was taken, which needn't be the lowest in the cell. Where hops were searched, it then settled, step by step, into any lower minimum that it reaches with its electrons kept, either over less than 0.2 eV or, if that minimum is no hop away, by a way no higher than its lowest hop. Values are for the settled form unless they say otherwise. Only intact H₂ was searched, and a split pair may lie lower. Its turning is treated as a harmonic vibration, which is crude in a wide void. A hop moves an O or H by over 1.5 Å to another site, or changes what an H is bonded to. It keeps any trapped electrons at every minimum and saddle on its way, and in r²SCAN has a barrier back of at least 0.15 eV. Its barrier is r²SCAN's highest saddle over the start, with no zero-point energy or correction for images. Where it has several, those within 0.1 eV of that one were tested too, and some lower ones, as where its prefactor is large. Its rate adds the waiting time over any of them that lengthens the wait by a quarter or more in some method. An untested one may still be the slowest. A rate is along that one way, and counts no time in any minimum but the start. A hop's end may fall further. A single hop may be undone, so these aren't the activation energies of diffusion. A hop is a site's lowest of its sort in r²SCAN, even where the defect would sooner ionise. A site has no value where none of that sort was converged, and may have none where its search suggests a lower one, so those that have one needn't be typical. Nor has it one in a method in which the hop is shallow, with a filled level at its start or a counted saddle over the conduction edge or within 0.3 eV of it. Against the RPA at the same structures, 36 barriers of defects with H were on average 12% lower in r²SCAN, and 7 to 8% in HSE06 and DD-PBE0, while HISS's scattered by 12%. For 24 of bare vacancies, the root mean square difference was 5% in HSE06 and DD-PBE0, 10% in r²SCAN and 14% in HISS. Converged again in cells eight times as large, in r²SCAN at the lower cutoff, 61 barriers moved by 0.10 eV (root mean square; 12% of their mean), and most where the defect rearranges the film widely. Nine more had saddles whose filled level lay over r²SCAN's conduction edge or within 0.3 eV of it, and at least four of those ionised. Even with their electrons kept at the defect, the nine fell by 25% on average (17% in HSE06 at those structures), and two by over 75%. We found no measured barrier or rate that is known to be this defect's, so these values are unchecked. Models of films' anneals and transistors' drift that were built on like calculations have missed their tests against measurements."], "members": [{"member": "cell 1, site 121", "r²SCAN": 0.44, "HSE06": 0.44, "DD-PBE0": 0.47, "HISS": 0.57, "HSE06, relaxed": 0.44}, {"member": "cell 2, site 75", "r²SCAN": 0.3, "HSE06": 0.35, "DD-PBE0": 0.35, "HISS": 0.34, "HSE06, relaxed": 0.35}, {"member": "cell 3, site 139", "r²SCAN": 0.85, "HSE06": 0.9, "DD-PBE0": 0.9, "HISS": 0.92, "HSE06, relaxed": 0.89}, {"member": "cell 4, site 159", "r²SCAN": 0.38, "HSE06": 0.44, "DD-PBE0": 0.5, "HISS": 0.6, "HSE06, relaxed": 0.45}, {"member": "cell 5, site 101", "r²SCAN": 0.44, "HSE06": 0.45, "DD-PBE0": 0.48, "HISS": 0.51, "HSE06, relaxed": 0.45}, {"member": "cell 6, site 73", "r²SCAN": 1.2, "HSE06": 1.21, "DD-PBE0": 1.3, "HISS": 1.49, "HSE06, relaxed": 1.21}, {"member": "cell 7, site 116", "r²SCAN": 0.34, "HSE06": 0.33, "DD-PBE0": 0.32, "HISS": 0.33, "HSE06, relaxed": 0.33}, {"member": "cell 8, site 145", "r²SCAN": 1.05, "HSE06": 1.09, "DD-PBE0": 1.13, "HISS": 1.26, "HSE06, relaxed": 1.09}], "agreement": {"margin": 0.05, "all methods": {"on_each_member's_sign": {"agree": 8, "disagree": 0}, "on_each_pair's_order": {"agree": 23, "disagree": 1, "too_close_to_tell": 4}}, "HSE06 against r²SCAN": {"on_each_member's_sign": {"agree": 8, "disagree": 0}, "on_each_pair's_order": {"agree": 23, "disagree": 0, "too_close_to_tell": 5}, "mean_difference": 0.0263, "mean_absolute_difference_as_percent_of_the_mean_size": 4.6, "mean_absolute_difference_in_changes_between_members_as_percent_of_their_mean_size": 7.9}, "DD-PBE0 against r²SCAN": {"on_each_member's_sign": {"agree": 8, "disagree": 0}, "on_each_pair's_order": {"agree": 23, "disagree": 0, "too_close_to_tell": 5}, "mean_difference": 0.0562, "mean_absolute_difference_as_percent_of_the_mean_size": 9.8, "mean_absolute_difference_in_changes_between_members_as_percent_of_their_mean_size": 12.9}, "HISS against r²SCAN": {"on_each_member's_sign": {"agree": 8, "disagree": 0}, "on_each_pair's_order": {"agree": 23, "disagree": 1, "too_close_to_tell": 4}, "mean_difference": 0.128, "mean_absolute_difference_as_percent_of_the_mean_size": 20.8, "mean_absolute_difference_in_changes_between_members_as_percent_of_their_mean_size": 30.9}, "HSE06, relaxed against r²SCAN": {"on_each_member's_sign": {"agree": 8, "disagree": 0}, "on_each_pair's_order": {"agree": 23, "disagree": 0, "too_close_to_tell": 5}, "mean_difference": 0.0263, "mean_absolute_difference_as_percent_of_the_mean_size": 4.6, "mean_absolute_difference_in_changes_between_members_as_percent_of_their_mean_size": 8.3}}}, {"quantity": "the barrier of the lowest hop found at charge 0 (H₂ moves to another place), in eV", "methods_and_checks": ["Plane-wave PAW DFT, in periodic amorphous cells of about 72 metal atoms that a learned potential quenched and r²SCAN relaxed. r²SCAN found the structures, and the hybrids are single points there. DD-PBE0 has 1/ε∞ of exact exchange, and HISS is a double range-separated hybrid. \"HSE06, relaxed\" is no single point, but has each structure converged again in HSE06. At each charge DFT relaxed starting structures about the site, and for a full shell that stayed there a learned potential proposed more. The lowest form at the site was taken, which needn't be the lowest in the cell. Where hops were searched, it then settled, step by step, into any lower minimum that it reaches with its electrons kept, either over less than 0.2 eV or, if that minimum is no hop away, by a way no higher than its lowest hop. Values are for the settled form unless they say otherwise. Only intact H₂ was searched, and a split pair may lie lower. Its turning is treated as a harmonic vibration, which is crude in a wide void. A hop moves an O or H by over 1.5 Å to another site, or changes what an H is bonded to. It keeps any trapped electrons at every minimum and saddle on its way, and in r²SCAN has a barrier back of at least 0.15 eV. Its barrier is r²SCAN's highest saddle over the start, with no zero-point energy or correction for images. Where it has several, those within 0.1 eV of that one were tested too, and some lower ones, as where its prefactor is large. Its rate adds the waiting time over any of them that lengthens the wait by a quarter or more in some method. An untested one may still be the slowest. A rate is along that one way, and counts no time in any minimum but the start. A hop's end may fall further. A single hop may be undone, so these aren't the activation energies of diffusion. A hop is a site's lowest of its sort in r²SCAN, even where the defect would sooner ionise. A site has no value where none of that sort was converged, and may have none where its search suggests a lower one, so those that have one needn't be typical. Nor has it one in a method in which the hop is shallow, with a filled level at its start or a counted saddle over the conduction edge or within 0.3 eV of it. Against the RPA at the same structures, 36 barriers of defects with H were on average 12% lower in r²SCAN, and 7 to 8% in HSE06 and DD-PBE0, while HISS's scattered by 12%. For 24 of bare vacancies, the root mean square difference was 5% in HSE06 and DD-PBE0, 10% in r²SCAN and 14% in HISS. Converged again in cells eight times as large, in r²SCAN at the lower cutoff, 61 barriers moved by 0.10 eV (root mean square; 12% of their mean), and most where the defect rearranges the film widely. Nine more had saddles whose filled level lay over r²SCAN's conduction edge or within 0.3 eV of it, and at least four of those ionised. Even with their electrons kept at the defect, the nine fell by 25% on average (17% in HSE06 at those structures), and two by over 75%. We found no measured barrier or rate that is known to be this defect's, so these values are unchecked. Models of films' anneals and transistors' drift that were built on like calculations have missed their tests against measurements."], "members": [{"member": "cell 1, site 121", "r²SCAN": 1.15, "HSE06": 1.14, "DD-PBE0": 1.16, "HISS": 1.23, "HSE06, relaxed": 1.14}, {"member": "cell 2, site 75", "r²SCAN": 0.79, "HSE06": 0.77, "DD-PBE0": 0.76, "HISS": 0.75, "HSE06, relaxed": 0.77}, {"member": "cell 3, site 139", "r²SCAN": 0.29, "HSE06": 0.29, "DD-PBE0": 0.28, "HISS": 0.28, "HSE06, relaxed": 0.29}, {"member": "cell 4, site 159", "r²SCAN": 0.61, "HSE06": 0.63, "DD-PBE0": 0.63, "HISS": 0.65, "HSE06, relaxed": 0.63}, {"member": "cell 5, site 101", "r²SCAN": 0.52, "HSE06": 0.53, "DD-PBE0": 0.52, "HISS": 0.51, "HSE06, relaxed": 0.53}, {"member": "cell 6, site 73", "r²SCAN": 0.65, "HSE06": 0.64, "DD-PBE0": 0.65, "HISS": 0.66, "HSE06, relaxed": 0.64}, {"member": "cell 7, site 116", "r²SCAN": 1.6, "HSE06": 1.62, "DD-PBE0": 1.64, "HISS": 1.69, "HSE06, relaxed": 1.61}, {"member": "cell 8, site 145", "r²SCAN": 0.45, "HSE06": 0.42, "DD-PBE0": 0.39, "HISS": 0.4, "HSE06, relaxed": 0.42}], "agreement": {"margin": 0.05, "all methods": {"on_each_member's_sign": {"agree": 8, "disagree": 0}, "on_each_pair's_order": {"agree": 27, "disagree": 0, "too_close_to_tell": 1}}, "HSE06 against r²SCAN": {"on_each_member's_sign": {"agree": 8, "disagree": 0}, "on_each_pair's_order": {"agree": 27, "disagree": 0, "too_close_to_tell": 1}, "mean_difference": -0.0025, "mean_absolute_difference_as_percent_of_the_mean_size": 2.0, "mean_absolute_difference_in_changes_between_members_as_percent_of_their_mean_size": 4.6}, "DD-PBE0 against r²SCAN": {"on_each_member's_sign": {"agree": 8, "disagree": 0}, "on_each_pair's_order": {"agree": 27, "disagree": 0, "too_close_to_tell": 1}, "mean_difference": -0.00375, "mean_absolute_difference_as_percent_of_the_mean_size": 2.8, "mean_absolute_difference_in_changes_between_members_as_percent_of_their_mean_size": 7.5}, "HISS against r²SCAN": {"on_each_member's_sign": {"agree": 8, "disagree": 0}, "on_each_pair's_order": {"agree": 27, "disagree": 0, "too_close_to_tell": 1}, "mean_difference": 0.0137, "mean_absolute_difference_as_percent_of_the_mean_size": 5.4, "mean_absolute_difference_in_changes_between_members_as_percent_of_their_mean_size": 12.9}, "HSE06, relaxed against r²SCAN": {"on_each_member's_sign": {"agree": 8, "disagree": 0}, "on_each_pair's_order": {"agree": 27, "disagree": 0, "too_close_to_tell": 1}, "mean_difference": -0.00375, "mean_absolute_difference_as_percent_of_the_mean_size": 1.8, "mean_absolute_difference_in_changes_between_members_as_percent_of_their_mean_size": 4.2}}}]}